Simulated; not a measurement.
{"formula": "Tm2CdS4", "space_group": "Fd-3m", "property": "the band gap in LAK, TASK, mTASK or HLE17, semilocal stand-ins for a hybrid", "method": {"name": "a meta-GGA made for gaps, starting from the crystal as relaxed in r²SCAN", "program": "VASP 6.6.1", "settings": {"functional": "HLE17"}, "run_in": "HLE17", "in_general": "Each meta-GGA is self-consistent on the ground state's structure and magnetic order, without spin–orbit coupling. Against measured gaps, our mean signed errors for s–p semiconductors and for insulators over 4.5 eV were: TASK +0.1 and −0.5 eV, mTASK +0.4 and +0.5, LAK −0.2 and −2.4, HLE17 −0.3 and −1.7, and r²SCAN −0.6 and −2.5. All were low for oxides with empty d shells, and TASK averaged −0.7 in oxides and fluorides. VASP gives the levels, and our own scripts find the band edges. Any check in GPAW calls Libxc through a wrapper of our own for LAK and HLE17, and makes some of its PAW files afresh.", "caveats": ["HLE17's authors scaled its exchange and correlation empirically, partly to match semiconductors' measured band gaps, and this crystal may have been among those used.", "Our PAW files hold the 4f electrons of Tm in the core, as those of a trivalent ion, so its 4f moments and levels are left out unless a method treats that shell by name."]}, "structure": {"origin_choice": 2, "cell": {"a": 11.113}, "sites": [["Tm", "16c", 0, 0, 0], ["Cd", "8b", 0.375, 0.375, 0.375], ["S", "32e", 0.2422, 0.2422, 0.2422]], "relaxed_in": "r²SCAN", "starting_structure": "a calculated one from the Materials Project"}, "values": {"band_gap_in_HLE17_in_eV": 1.89, "excess_of_the_least_direct_gap_over_the_band_gap_in_HLE17_in_eV": 0}, "notes_on_the_results": {"notes": ["Band gap in HLE17, by VASP, on the structure that r²SCAN gave: 1.89 eV, direct, at Γ.", "Band gap in r²SCAN itself, by our DFT code in the ground state: 1.61 eV, direct, at Γ."]}, "run_times": {"this_calculation": ["VASP, HLE17 ground state and band-edge search (14 atoms, 3×3×3 k-mesh): 3.1 min on 16 vCPUs (AMD EPYC)."]}}